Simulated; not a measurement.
{"material": "amorphous Ge₃₀Si₂₈Se₄₂", "nominal_atomic_percent": {"Ge": 30.0, "Se": 42.0, "Si": 28.0}, "how_its_cells_were_made": "A learned potential (a NEP) cooled 6 melts of about 100 atoms (starting temperature 1200 K) at 0.7 K/ps, under 0.3 GPa, and another, PET-MAD, annealed them. VASP, in r²SCAN+rVV10 without spin, then relaxed each glass's atoms and volume at 0 K. The melts were cooled under a load, which was chosen to bring six trial glasses near their measured densities. So fast a quench leaves more disorder than a real glass has, and the composition may really crystallise or unmix.", "cell": "Number 1 of 6. One cell's values scatter about the glass's.", "atoms_in_the_cell": {"Ge": 30, "Se": 42, "Si": 28}, "structure": {"method": "A learned potential's quench, last relaxed in r²SCAN+rVV10 by our DFT code.", "cubic_cell_side_angstrom": 13.644, "positions_angstrom": {"Ge": [[0.24, 12.48, 13.33], [7.43, 0.34, 5.03], [7.71, 7.05, 6.45], [1.17, 3.93, 1.66], [4.01, 12.78, 6.67], [4.4, 3.25, 11.41], [11.92, 2.03, 0.07], [3.62, 1.49, 9.69], [4.67, 8.9, 9.37], [10.38, 8.72, 10.88], [6.42, 3.15, 3.48], [11.3, 1.03, 11.58], [2.57, 6.71, 12.89], [2.65, 9.62, 10.65], [3.27, 5.03, 0.92], [11.78, 6.92, 7.32], [3.16, 10.38, 6.2], [4.9, 11.95, 13.51], [8.6, 8.85, 9.18], [2.08, 12.79, 8.5], [10.33, 10.78, 12.36], [5.74, 6.96, 10.46], [9.12, 9.0, 6.81], [6.71, 4.29, 1.26], [6.61, 10.31, 9.48], [5.06, 4.9, 7.04], [11.11, 10.28, 0.99], [6.29, 11.78, 11.41], [4.69, 3.11, 0.27], [12.08, 12.34, 11.67]], "Se": [[1.99, 13.16, 5.26], [8.8, 1.75, 8.37], [2.6, 11.97, 10.76], [6.23, 9.71, 4.46], [2.79, 11.42, 2.28], [5.18, 6.3, 1.95], [13.46, 9.97, 3.86], [1.6, 0.7, 12.65], [0.95, 10.64, 7.44], [5.03, 9.45, 13.6], [6.71, 3.72, 10.82], [7.32, 7.38, 12.37], [0.05, 0.26, 3.02], [0.18, 6.72, 12.48], [10.5, 12.46, 1.81], [2.41, 5.35, 9.11], [11.27, 8.96, 5.98], [5.38, 13.19, 4.05], [9.87, 5.06, 1.77], [7.21, 12.25, 0.91], [8.41, 2.1, 0.15], [6.85, 11.86, 7.69], [10.34, 4.72, 11.61], [3.4, 4.89, 5.1], [8.44, 1.79, 3.5], [12.24, 11.82, 9.38], [12.52, 7.99, 9.6], [1.69, 2.68, 6.98], [2.41, 7.79, 3.24], [8.83, 5.25, 5.46], [13.33, 5.64, 2.49], [0.5, 3.53, 11.11], [0.4, 6.62, 6.28], [3.49, 1.45, 1.61], [12.08, 3.58, 8.37], [7.69, 6.54, 8.93], [9.6, 8.69, 2.0], [12.36, 0.31, 6.71], [4.88, 2.35, 7.51], [8.99, 12.2, 4.87], [5.78, 0.21, 10.07], [12.46, 3.39, 4.65]], "Si": [[13.43, 0.04, 8.73], [0.61, 2.42, 3.5], [7.54, 1.68, 10.28], [4.47, 1.67, 3.69], [7.73, 10.68, 5.96], [3.91, 8.29, 7.18], [12.36, 0.0, 1.22], [9.58, 6.82, 12.2], [1.91, 7.21, 7.82], [10.51, 7.02, 0.72], [4.25, 6.67, 4.04], [2.36, 1.73, 4.95], [12.93, 7.19, 0.88], [2.14, 9.95, 3.96], [5.57, 7.81, 5.6], [8.33, 12.24, 12.56], [7.12, 1.99, 6.83], [10.14, 3.62, 0.02], [13.31, 9.43, 1.62], [0.96, 8.97, 9.06], [12.78, 2.03, 9.95], [2.9, 9.08, 12.98], [0.49, 2.64, 13.23], [3.73, 5.59, 10.99], [13.07, 2.46, 6.63], [1.48, 10.56, 0.6], [8.96, 0.81, 11.95], [6.9, 4.0, 5.65]]}}, "density": {"method": "The volume that VASP's r²SCAN+rVV10 gave after the learned potential's quench.", "known_error": "It was about 4% under the measured density in 32 chalcogenide glasses and films.", "g_per_cm3": 4.11}, "thermal_conductivity": {"method": "Calculated by the harmonic theory of Allen and Feldman, in r²SCAN+rVV10 without spin, by our plane-wave PAW DFT code. That relaxed the cell's atoms again at its volume, to 0.003 eV/Å, and found its force constants by perturbation theory, at 300 eV and Γ. They were interpolated to 4×4×4 wavevectors, with the long-ranged forces of the Born charges. A mode's diffusivity sums its couplings to the others by the heat flux, and we gave that sum's delta function a Gaussian's standard deviation of 0.54 meV, which is four spacings of the lower half of the modes. The modes have Bose–Einstein statistics, and the structure is frozen at every temperature. Anharmonicity, the long free paths of sound waves, any electrons' heat and a film's interfaces are left out.", "known_error": "It usually reads low, and it failed its check on changes. For about 35 chalcogenide glasses and films at room temperature, it gave a median of about 0.75 of the measured value, and 0.6 to 1.15 for eight in ten. Most bulk selenides read about 0.7, as did Ge₂Sb₂Te₅, the best-measured film, while one laboratory's films and two Te-rich glasses mostly read high. It followed the changes among bulk Ge–Ga–Se glasses, but among like tellurides it did worse than assuming none. Other temperatures are unchecked, and many such glasses soften or crystallise below 600 K.", "at_300_k_w_per_m_k": 0.223, "along_x_y_and_z_at_300_k_w_per_m_k": [0.201, 0.243, 0.226], "by_temperature_w_per_m_k": {"100 K": 0.19, "150 K": 0.208, "200 K": 0.216, "250 K": 0.22, "300 K": 0.223, "400 K": 0.226, "500 K": 0.227, "600 K": 0.228}}, "dielectric_response": {"method": "Perturbation theory in r²SCAN+rVV10 by our DFT code, on one shifted k-point, with the ions' part from the harmonic modes at Γ. One soft mode can dominate that part in a cell.", "known_error": "These weren't checked against measurements, and defect levels in a quenched cell's gap can inflate them. In 99 chalcogenide cells the electronic constant was a median 6% above that of a method in VASP, and the static one 9%. In this cell, the program warned that the k-points may be too few for this response.", "electronic_dielectric_constant": 10.3, "static_dielectric_constant": 13.6, "mean_born_charges_e": {"Ge": 0.95, "Se": -1.64, "Si": 1.44}}, "run_times": ["r²SCAN+rVV10 relaxation, perturbation theory with a field and Allen–Feldman sums in our DFT code (100 atoms): 673 s on 16 vCPUs (AMD EPYC)."]}